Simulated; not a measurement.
{"formula": "MgNi2Fe3Sb(PO4)6", "space_group": "P1", "property": "refractive index and optical absorption", "method": {"name": "r²SCAN+U by independent particles, moved to HSE06's gap, without excitons, local fields, phonons or spin–orbit coupling", "program": "dft", "known_error": "We have no test on magnets, and in our tests on 54 other crystals with direct gaps over 1.2 eV, it missed the refractive index measured below the gap by 3% on average."}, "notes": ["In a magnet one shift for all transitions is crude, and those within an ion's own shell, which colour many such crystals, are missing. If p, d or f levels of Sb form a band edge, spin–orbit coupling mixes them, which can brighten a weak or forbidden transition, though not one that parity forbids, and can shrink the spread between polarisations.", "The onsets share the error of HSE06's gap. In our tests on 44 magnetic insulators of 3d metals, HSE06 missed the measured gap, mostly an edge of absorption, by 0.7 eV on average, and was usually too wide.", "Coordinates of k are in the reciprocal axes of the conventional cell.", "The remaining notes are on the crystal's structure and ground state.", "In our tests on oxides, the gap in r²SCAN with a U missed measured ones by 0.5 eV on average, and was about as often too wide as too narrow.", "r²SCAN+U can choose the wrong magnetic order, or give one to a crystal that really has none."], "caution": "The crystal's structure or ground state is in some doubt; see the notes after the results.", "structure": {"cell": {"a": 8.362, "b": 8.495, "c": 8.536, "alpha": 61.89, "beta": 61.95, "gamma": 62.15}, "sites": [["Mg", "1a", -0.0002, -0.0014, 0.0019], ["Ni", "1a", 0.2689, 0.8608, 0.6383], ["Ni", "1a", 0.7464, 0.3703, 0.1421], ["Fe", "1a", 0.4093, 0.0125, 0.7813], ["Fe", "1a", 0.5955, 0.2231, 0.9894], ["Fe", "1a", 0.9019, 0.4961, 0.2855], ["Sb", "1a", 0.1113, 0.7118, 0.5035], ["P", "1a", 0.0004, 0.313, 0.6865], ["P", "1a", 0.1881, 0.1062, 0.1868], ["P", "1a", 0.2979, 0.5992, 0.0984], ["P", "1a", 0.5094, 0.4085, 0.5813], ["P", "1a", 0.715, 0.8998, 0.3906], ["P", "1a", 0.8152, 0.8061, 0.8976], ["O", "1a", 0.0149, 0.7868, 0.7289], ["O", "1a", 0.0692, 0.4701, 0.6545], ["O", "1a", 0.1519, 0.1134, 0.7088], ["O", "1a", 0.1605, 0.5016, 0.1517], ["O", "1a", 0.1819, 0.9458, 0.3874], ["O", "1a", 0.1927, 0.0367, 0.049], ["O", "1a", 0.2374, 0.6754, 0.2608], ["O", "1a", 0.27, 0.7747, 0.9218], ["O", "1a", 0.3472, 0.6142, 0.5654], ["O", "1a", 0.3638, 0.1502, 0.1323], ["O", "1a", 0.4286, 0.2671, 0.6143], ["O", "1a", 0.503, 0.4703, 0.0732], ["O", "1a", 0.516, 0.9174, 0.5341], ["O", "1a", 0.5736, 0.38, 0.7315], ["O", "1a", 0.6481, 0.865, 0.8393], ["O", "1a", 0.6577, 0.4378, 0.3821], ["O", "1a", 0.7357, 0.0841, 0.2262], ["O", "1a", 0.7887, 0.7436, 0.3117], ["O", "1a", 0.8157, 0.9518, 0.9533], ["O", "1a", 0.834, 0.6087, 0.0444], ["O", "1a", 0.8558, 0.2886, 0.8882], ["O", "1a", 0.8565, 0.8539, 0.4891], ["O", "1a", 0.933, 0.3628, 0.5307], ["O", "1a", 0.9947, 0.2618, 0.2176]], "relaxed_in": "r²SCAN+U (U = 2.4 eV on Ni and 2.5 eV on Fe)", "starting_structure": "a calculated one from the Materials Project"}, "values": {"refractive_index_at_long_wavelengths": 1.74, "electronic_permittivity": 3.03, "refractive_index_at_589_nm": 1.77, "refractive_index_at_589_nm_by_polarisation": {"at 44° from b": 1.76, "at 57° from c": 1.77, "at 25° from a": 1.77}, "birefringence_at_long_wavelengths": 0.022, "birefringence_at_589_nm": 0.017, "abbe_number": null, "onset_of_direct_absorption_at_1_per_μm_eV": 1.73, "onset_above_band_gap_eV": 0.06, "onset_of_direct_absorption_at_10_per_μm_eV": 4.29, "direct_absorption_at_589_nm_per_μm": 0, "efficiency_of_an_ideal_solar_cell_0.5_μm_thick_by_direct_absorption_percent": 7.6}, "ground_state": {"method": "r²SCAN+U", "program": "dft", "energy_above_hull_meV_per_atom": 76, "magnetic_order": "ferrimagnetic", "kind_of_order_is_decided_in_this_method": false}, "notes_on_the_results": {"notes": ["Every transition is moved up by 0.57 eV, which makes the least direct gap 1.67 eV, as in HSE06. That is also its band gap.", "The transition across r²SCAN+U's least direct gap, at the zone-boundary point k = (0.5, 0.5, 0.5), is forbidden or nearly so: its Kane energy 2|p|²/m is under 0.01 eV. No transition at that point up to 3.0 eV higher has a mean Kane energy of 1 eV.", "Some polarisation reaches 1 per μm at 1.71 eV, and each has done so by 1.92 eV. But they don't all reach it at once until 3.56 eV.", "Up to 9 eV, the mean ε₂, smoothed by 0.1 eV, has peaks of 0.12 at 2.6 eV, 1.1 at 4.5 eV, 0.85 at 5.2 eV and 1.1 at 6.6 eV.", "The mean index rises by 0.0348 from 656 to 486 nm, for an Abbe number of 22.0, which doesn't count, since the crystal absorbs at or near those wavelengths.", "Sunlight (AM1.5G) offers 23.5 mA/cm² above the band gap of 1.67 eV, of which a film 500 nm thick on a mirror, with no reflection at its front, absorbs 6.2. With only the radiative loss of a perfect absorber with that gap, a film's efficiency would be 7.6%.", "The remaining notes are on the crystal's structure and ground state.", "The magnetic order is undecided, since the lowest states are too close to rank with confidence."]}, "run_times": {"this_property": ["HSE06 single point with band energies (37 atoms, 3×3×3 k-mesh, bands at 7 k-points, spin-polarised): 2.1 min on 32 vCPUs (AMD EPYC).", "r²SCAN+U single point with independent-particle optics (37 atoms, 90 k-points, 45-point k-mesh for the optics, 268 bands, k·p interpolation between the k-points, spin-polarised): 3.8 min on 16 vCPUs (AMD EPYC).", "r²SCAN+U single point with independent-particle optics (37 atoms, 90 k-points, 1 k-point for the optics, 71 empty bands, spin-polarised): 7.8 min on 16 vCPUs (AMD EPYC).", "Together these used 4.3 vCPU-hours."]}}